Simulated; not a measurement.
{"formula": "Li2HgGa2Br6", "space_group": "P-1", "property": "electric field gradients and quadrupole couplings", "method": {"name": "r²SCAN+rVV10", "program": "dft", "known_error": "These runs use's own PAW data, which differ from the ground state's."}, "notes": ["The gradients are for atoms at rest. Vzz is the tensor's principal value of largest size. A coupling is the size of eQVzz/h, for the isotope's tabulated quadrupole moment Q (Stone, IAEA, INDC(NDS)-0833, 2021). A site's number counts its element's sites in the structure's order.", "Spin–orbit coupling is left out, which can move the gradients at and beside Hg. In our tests it moved some heavy elements' by next to nothing, and Bi's in Bi₂Se₃ by over half.", "We haven't compared a gradient at Hg with measurement, so the known error doesn't cover it.", "The remaining notes are on the crystal's structure and ground state.", "The gap of a halide in r²SCAN+rVV10 is typically 25 to 35% too narrow, by our tests."], "structure": {"cell": {"a": 6.668, "b": 6.719, "c": 8.836, "alpha": 74.7, "beta": 69.36, "gamma": 73.92}, "sites": [["Li", "2i", 0.2839, 0.1792, 0.1424], ["Hg", "1a", 0, 0, 0], ["Ga", "2i", 0.412, 0.5244, 0.6411], ["Br", "2i", 0.0279, 0.5332, 0.7342], ["Br", "2i", 0.4491, 0.7513, 0.1552], ["Br", "2i", 0.4586, 0.831, 0.6977]], "relaxed_in": "r²SCAN+rVV10", "starting_structure": "a calculated one from the Alexandria database"}, "values": {"sites": {"Li": {"Vzz_1e21_V_per_m2": 0.058, "asymmetry": 0.65, "isotope": "7Li", "quadrupole_coupling_size_MHz": 0.056, "highest_NQR_line_MHz": 0.03}, "Hg": {"Vzz_1e21_V_per_m2": 9.56, "asymmetry": 0.6, "Vzz_axis": "towards a neighbouring Li", "isotope": "201Hg", "quadrupole_coupling_size_MHz": 89.4, "highest_NQR_line_MHz": 47.3}, "Ga": {"Vzz_1e21_V_per_m2": -9.91, "asymmetry": 0.45, "isotope": "69Ga", "quadrupole_coupling_size_MHz": 41.0, "highest_NQR_line_MHz": 21.2}, "Br1": {"Vzz_1e21_V_per_m2": 32.3, "asymmetry": 0.21, "isotope": "79Br", "quadrupole_coupling_size_MHz": 241, "highest_NQR_line_MHz": 121}, "Br2": {"Vzz_1e21_V_per_m2": 29.0, "asymmetry": 0.34, "isotope": "79Br", "quadrupole_coupling_size_MHz": 216, "highest_NQR_line_MHz": 110}, "Br3": {"Vzz_1e21_V_per_m2": 33.3, "asymmetry": 0.23, "isotope": "79Br", "quadrupole_coupling_size_MHz": 249, "highest_NQR_line_MHz": 125}}}, "ground_state": {"method": "r²SCAN+rVV10", "program": "dft", "energy_above_hull_meV_per_atom": 113, "magnetic_order": "none"}, "run_times": {"this_property": ["r²SCAN+rVV10 single point with electric field gradients (11 atoms, 120 k-points): 77 s on 4 vCPUs (Intel Xeon)."]}}